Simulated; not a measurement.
{"formula": "Cs2PtCl3F", "space_group": "Amm2", "property": "effective masses", "method": {"name": "r²SCAN+rVV10 without spin–orbit coupling or phonons, as the bare bands' conductivity masses, averaged over each edge's carriers at 300 K", "program": "The DFT code and BoltzTraP2 26.3.1"}, "notes": ["A carrier's mass is the harmonic mean over directions.", "The distance to the next band is the least at one k-point, among the states within 0.1 eV of the edge.", "A density-of-states mass gives the effective density of states at 300 K, and can lie under the conductivity mass where a band isn't parabolic.", "Spin–orbit coupling on its heavy atoms can change the masses markedly.", "Values are capped at 50 mₑ. A heavier mass is only rough, and the interpolation's noise can make it far too light.", "Coordinates of k are in the reciprocal axes of the conventional cell.", "The remaining notes are on the crystal's structure and ground state.", "In our tests on compounds of Rh, Ir, Pd, Pt or Au with oxygen or a halogen, the gap in r²SCAN+rVV10 was typically 30 to 50% narrower than HSE06's, which may itself be too wide.", "With spin–orbit coupling a gap in r²SCAN+rVV10 is usually too narrow, so it needn't be nearer the real one than the gap without."], "caution": "Some of these results are doubtful; see the notes after them.", "structure": {"cell": {"a": 4.439, "b": 9.257, "c": 10.671}, "sites": [["Cs", "4d", 0, 0.2166, 0], ["Pt", "2b", 0.5, 0, 0.252], ["Cl", "2b", 0.5, 0, 0.4654], ["Cl", "4e", 0.5, 0.2497, 0.2478], ["F", "2b", 0.5, 0, 0.0621]], "relaxed_in": "r²SCAN+rVV10", "starting_structure": "a calculated one from the Open Quantum Materials Database"}, "values": {"electron_mass_mₑ": 1.2, "electron_masses_by_direction_mₑ": {"along b": 0.68, "along c": 1.1, "along a": 20}, "electron_density_of_states_mass_mₑ": 2.1, "effective_density_of_conduction_states_at_300_K_per_cm3": 7.8e+19, "conduction_bottom_at": "zone-boundary point k = (0, 0, 1)", "distance_to_the_next_conduction_band_eV": 2.52, "hole_mass_mₑ": 16, "hole_masses_by_direction_mₑ": {"along a": 6.7, "along c": "over 50", "along b": "over 50"}, "hole_density_of_states_mass_mₑ": 13, "effective_density_of_valence_states_at_300_K_per_cm3": 1.1e+21, "valence_top_at": "zone-boundary point k = (0, 0, 1)", "distance_to_the_next_valence_band_eV": 0.02}, "ground_state": {"method": "r²SCAN+rVV10", "program": "dft", "energy_above_hull_meV_per_atom": 54, "magnetic_order": "none"}, "notes_on_the_results": {"notes": ["Holes, whose edge lies at the zone-boundary point k = (0, 0, 1): 6.74 mₑ along a, 51 along c and 61 along b, with a harmonic mean of 16.3. Their density-of-states mass, with all bands and valleys, is 12.7 mₑ. At the edge's own wavevector, the next band lies 0.05 eV lower. Among the states within 0.1 eV of the edge, that vertical distance falls to about 0.02 eV."], "on_the_method": {"known_error": "We have no test on bands as narrow as its holes', whose masses depend strongly on the functional, and whose real carriers often hop as small polarons."}}, "run_times": {"this_property": ["r²SCAN+rVV10 single point with band energies (7 atoms, 48 k-points, bands at 52 k-points): 19 s on 4 vCPUs (Intel Xeon).", "r²SCAN+rVV10 single point with band energies, 4 runs (7 atoms, 48 k-points): from 14 s (bands at 253 k-points) to 20 s (bands at 320 k-points) on 16 vCPUs (Intel Xeon), summing to 64 s.", "BoltzTraP2, band interpolation and Boltzmann transport (7 atoms, 5 bands, 482 irreducible k-points): 6 s on 4 vCPUs (AMD EPYC).", "Together these used 19 vCPU-minutes."]}}